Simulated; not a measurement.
{"formula": "SrPd2Zn9", "space_group": "I4_1/amd", "property": "Bader charges", "method": {"name": "r²SCAN, with Bader's analysis of the density", "program": "our DFT code", "known_error": "In our tests on over 100 crystals, our DFT code's and VASP's mean charges of an element differed by 0.01 e in the median, and by about 0.3 e at most, in perchlorates, where our DFT code's match a calculation with all the electrons."}, "notes": ["Sites are numbered by element in the order of the structure's list, and are given only where an element's atoms differ by 0.05 e or more.", "A Bader charge is not an oxidation state: in a salt it's usually smaller, and in an alloy it also counts how the atoms share the space.", "Our own script averages the atoms' charges, and gives any maximum of the density on a bond between two like atoms of a non-metal or metalloid to those atoms.", "Electrons between the atoms, as in an electride, count as an atom's unless the density has a maximum there."], "values": {"mean_charges_e": {"Sr": 1.37, "Pd": -0.83, "Zn": 0.03}, "charges_of_unlike_sites_e": {"Zn1": 0.24, "Zn2": 0.01}, "mean_basin_volumes_Å3": {"Sr": 18.6, "Pd": 19.4, "Zn": 15.3}}, "structure": {"origin_choice": 2, "cell": {"a": 10.59, "c": 6.948}, "sites": [["Sr", "4a", 0, 0.75, 0.125], ["Pd", "8d", 0, 0, 0.5], ["Zn", "4b", 0, 0.25, 0.375], ["Zn", "32i", 0.1232, 0.0412, 0.1839]], "relaxed_in": "r²SCAN", "starting_structure": "a calculated one from the Alexandria database"}, "ground_state": {"method": "r²SCAN", "program": "our DFT code", "energy_above_hull_meV_per_atom": 6, "magnetic_order": "none"}, "run_times": {"this_property": ["Our DFT code, r²SCAN single point with Bader charges (24 atoms, 256 k-points): 52 s on 16 vCPUs (Intel Xeon)."]}}